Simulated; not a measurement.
{"formula": "RbCa2Ta3O10", "space_group": "P4/mmm", "property": "electric field gradients and quadrupole couplings", "method": {"name": "r²SCAN", "program": "dft", "known_error": "In our tests on 74 crystals, 83 quadrupole couplings of various elements lay typically 10% from the measured ones, and within 25% four times in five, though small ones can be far off."}, "notes": ["The gradients are for atoms at rest. Vzz is the tensor's principal value of largest size. A coupling is the size of eQVzz/h, for the isotope's tabulated quadrupole moment Q (Stone, IAEA, INDC(NDS)-0833, 2021). A site's number counts its element's sites in the structure's order.", "Spin–orbit coupling is left out, which can move the gradients at and beside Ta. In our tests it moved some heavy elements' by next to nothing, and Bi's in Bi₂Se₃ by over half.", "The remaining notes are on the crystal's structure and ground state.", "The gap in r²SCAN is typically 20 to 30% too narrow, by our tests."], "caution": "Some of these results are doubtful; see the notes after them.", "values": {"sites": {"Rb": {"Vzz_1e21_V_per_m2": 2.07, "asymmetry": 0.0, "Vzz_axis": "along c", "isotope": "87Rb", "quadrupole_coupling_size_MHz": 6.68, "highest_NQR_line_MHz": 3.34}, "Ca": {"Vzz_1e21_V_per_m2": 1.08, "asymmetry": 0.0, "isotope": "43Ca", "quadrupole_coupling_size_MHz": 1.07, "highest_NQR_line_MHz": 0.229}, "Ta1": {"Vzz_1e21_V_per_m2": -10.0, "asymmetry": 0.0, "isotope": "181Ta", "quadrupole_coupling_size_MHz": 770, "highest_NQR_line_MHz": 165}, "Ta2": {"Vzz_1e21_V_per_m2": -7.6, "asymmetry": 0.0, "isotope": "181Ta", "quadrupole_coupling_size_MHz": 583, "highest_NQR_line_MHz": 125}, "O1": {"Vzz_1e21_V_per_m2": -0.94, "asymmetry": 0.31, "isotope": "17O", "quadrupole_coupling_size_MHz": 0.579, "highest_NQR_line_MHz": 0.171}, "O2": {"Vzz_1e21_V_per_m2": -4.55, "asymmetry": 0.0, "isotope": "17O", "quadrupole_coupling_size_MHz": 2.81, "highest_NQR_line_MHz": 0.844}, "O3": {"Vzz_1e21_V_per_m2": -0.41, "asymmetry": 0.0, "isotope": "17O", "quadrupole_coupling_size_MHz": 0.253, "highest_NQR_line_MHz": 0.076}, "O4": {"Vzz_1e21_V_per_m2": -3.05, "asymmetry": 0.97, "isotope": "17O", "quadrupole_coupling_size_MHz": 1.89, "highest_NQR_line_MHz": 0.502}}}, "structure": {"cell": {"a": 3.902, "c": 15.117}, "sites": [["Rb", "1a", 0, 0, 0], ["Ca", "2g", 0, 0, 0.3501], ["Ta", "1d", 0.5, 0.5, 0.5], ["Ta", "2h", 0.5, 0.5, 0.219], ["O", "2e", 0, 0.5, 0.5], ["O", "2h", 0.5, 0.5, 0.1014], ["O", "2h", 0.5, 0.5, 0.371], ["O", "4i", 0, 0.5, 0.2472]], "relaxed_in": "r²SCAN", "starting_structure": "a measured one from the Crystallography Open Database"}, "ground_state": {"method": "r²SCAN", "program": "dft", "energy_above_hull_meV_per_atom": 38, "magnetic_order": "none"}, "notes_on_the_results": {"notes": ["Where the asymmetry is near 1, Vzz's sign and axis say little."]}, "run_times": {"this_property": ["r²SCAN single point with electric field gradients (16 atoms, 196 k-points): 15 s on 4 vCPUs (AMD EPYC)."]}}